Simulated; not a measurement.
{"formula": "Na3MoO4Cl", "space_group": "P4/nmm", "property": "relaxed structure and ground state", "method": {"name": "BLYP", "program": "dft", "in_general": "The crystal is relaxed with density functional theory in a plane-wave PAW code, using BLYP, a GGA functional, with spin. DFT starts from a learned potential's guess (PET-MAD or PET-OMat) where that lies near the starting structure, and from the starting structure too where the guess goes far. A few collinear magnetic orders are tried wherever a moment survives, and the relaxation keeps the starting symmetry unless such an order lowers it. All this is at 0 K, for perfectly ordered crystals, without zero-point energy, spin–orbit coupling, a Hubbard U or long-range dispersion forces."}, "structure": {"origin_choice": 2, "cell": {"a": 7.646, "c": 5.45}, "sites": [["Na", "2c", 0.25, 0.25, 0.3647], ["Na", "4d", 0, 0, 0], ["Mo", "2b", 0.75, 0.25, 0.5], ["O", "8i", 0.25, 0.562, 0.303], ["Cl", "2c", 0.25, 0.25, 0.8492]], "relaxed_in": "BLYP", "starting_structure": "a measured one from the Crystallography Open Database", "before_relaxation": {"space_group": "P4/nmm", "origin_choice": 2, "cell": {"a": 7.494, "c": 5.341}, "sites": [["Na", "2c", 0.25, 0.25, 0.3642], ["Na", "4d", 0, 0, 0], ["Mo", "2b", 0.75, 0.25, 0.5], ["O", "8i", 0.25, 0.5616, 0.3025], ["Cl", "2c", 0.25, 0.25, 0.8478]]}}, "values": {"volume_Å3_per_atom": 17.7, "density_g_per_cm3": 2.76, "formation_energy_eV_per_atom": -2.194, "band_gap_eV": 4.2, "least_direct_gap_eV": 4.21, "magnetic_order": "none"}, "measured": ["Measured at an unlisted temperature: a = 7.494 Å and c = 5.341 Å (Han et al., Journal of Solid State Chemistry, 2016; COD 1561543). The relaxed volume is 6.2% larger. In the measured cell, the relaxed fractional coordinates put every atom within 0.01 Å of its measured place."], "notes_on_the_results": {"notes": ["Relaxed Na₃MoO₄Cl: space group P4/nmm, 18 atoms in the primitive cell, 17.70 Å³ per atom, 2.76 g/cm³", "Neighbours: Na1 has 4 O at 2.41 Å and 2 Cl at 2.64 and 2.81 Å [NaO₄Cl₂ octahedron, angles 82 to 98°]. Na2 has 4 O at 2.57 Å and 2 Cl at 2.83 Å [NaO₄Cl₂ octahedron, angles 79 to 101°]. Mo has 4 O at 1.79 Å [MoO₄ tetrahedron]. O has 1 Mo at 1.79 Å and 3 Na (1 at 2.41 and 2 at 2.57 Å). Cl has 6 Na (1 at 2.64, 1 at 2.81 and 4 at 2.83 Å). The shortest Na–Na distance is 3.36 Å and Na–Mo 3.84 Å.", "Formation energy: −2.194 eV per atom, from bcc Na (space group Im-3m), bcc Mo (space group Im-3m), O₂ molecules and Cl₂ molecules.", "Magnetism: no moments survive from a start with parallel spins.", "Band gap (BLYP): 4.20 eV, indirect, from A to Γ. The least direct gap is 4.21 eV, at Γ."]}, "run_times": {"this_calculation": ["BLYP single point, 2 runs (18 atoms): 9 s (175 k-points) and 10 s (45 k-points, spin-polarised) on 4 vCPUs (AMD EPYC).", "BLYP relaxation (18 atoms, 45 k-points, 7 steps): 10 s on 4 vCPUs (AMD EPYC).", "BLYP single point with band energies, 2 runs (18 atoms, 45 k-points): 7 s (bands at 23 k-points) and 9 s (bands at 39 k-points) on 4 vCPUs (AMD EPYC).", "Together these used 3.0 vCPU-minutes."]}}